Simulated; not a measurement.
{"formula": "FeInO", "space_group": "P4/mmm", "property": "Bader charges", "method": {"name": "r²SCAN+rVV10, with Bader's analysis of the density", "program": "our DFT code", "known_error": "In our tests on over 100 crystals, our DFT code's and VASP's mean charges of an element differed by 0.01 e in the median, and by about 0.3 e at most, in perchlorates, where our DFT code's match a calculation with all the electrons."}, "notes": ["A Bader charge is not an oxidation state: in a salt it's usually smaller, and in an alloy it also counts how the atoms share the space.", "Our own script averages the atoms' charges, and gives any maximum of the density on a bond between two like atoms of a non-metal or metalloid to those atoms.", "Electrons between the atoms, as in an electride, count as an atom's unless the density has a maximum there.", "The remaining notes are on the crystal's structure and ground state.", "Without a U, r²SCAN+rVV10 can turn an insulating oxide or halide with moments into a metal.", "r²SCAN+rVV10 can give a metal moments that are too large, or that the real one lacks, and can choose the wrong order."], "caution": "The crystal's structure or ground state is in some doubt; see the notes after the results.", "structure": {"cell": {"a": 2.86, "c": 6.112}, "sites": [["Fe", "1a", 0, 0, 0], ["In", "1b", 0, 0, 0.5], ["O", "1c", 0.5, 0.5, 0]], "relaxed_in": "r²SCAN+rVV10", "starting_structure": "a calculated one from the Alexandria database"}, "values": {"mean_charges_e": {"Fe": 1.25, "In": 0.07, "O": -1.32}, "mean_basin_volumes_Å3": {"Fe": 11.5, "In": 25.5, "O": 13.1}}, "ground_state": {"method": "r²SCAN+rVV10", "program": "our DFT code", "energy_above_hull_meV_per_atom": 396, "magnetic_order": "antiferromagnetic"}, "notes_on_the_results": {"notes": ["The remaining notes are on the crystal's structure and ground state.", "The crystal's strongest bonds, judged by their lengths, formed layers before its relaxation, and now form a three-dimensional network.", "In its magnetic order, a distortion shifts atoms by up to 0.02 Å, which is averaged out in the structure that is given."]}, "run_times": {"this_property": ["Our DFT code, r²SCAN+rVV10 single point with Bader charges (12 atoms, 432 k-points, spin-polarised): 31 s on 16 vCPUs (Intel Xeon)."]}}